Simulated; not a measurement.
{"formula": "ScNbCo", "space_group": "C2/m", "property": "Bader charges", "method": {"name": "r²SCAN, with Bader's analysis of the density", "program": "our DFT code", "known_error": "In our tests on over 100 crystals, our DFT code's and VASP's mean charges of an element differed by 0.01 e in the median, and by about 0.3 e at most, in perchlorates, where our DFT code's match a calculation with all the electrons."}, "notes": ["Sites are numbered by element in the order of the structure's list, and are given only where an element's atoms differ by 0.05 e or more.", "A Bader charge is not an oxidation state: in a salt it's usually smaller, and in an alloy it also counts how the atoms share the space.", "Our own script averages the atoms' charges, and gives any maximum of the density on a bond between two like atoms of a non-metal or metalloid to those atoms.", "Electrons between the atoms, as in an electride, count as an atom's unless the density has a maximum there.", "The remaining notes are on the crystal's structure and ground state.", "r²SCAN puts the magnetic metals Cr, Fe and Co too low in energy beside many of their compounds, so one that has been made can seem unstable, most of all where that element is among its competing phases."], "values": {"mean_charges_e": {"Sc": 1.45, "Nb": 0.23, "Co": -1.69}, "charges_of_unlike_sites_e": {"Nb1": 0.06, "Nb2": 0.41, "Co1": -1.81, "Co2": -1.56}, "mean_basin_volumes_Å3": {"Sc": 11.8, "Nb": 19.3, "Co": 20.3}}, "structure": {"cell": {"a": 10.224, "b": 4.107, "c": 9.869, "beta": 96.74}, "sites": [["Sc", "4i", 0.0817, 0, 0.15], ["Sc", "4i", 0.4134, 0, 0.3341], ["Nb", "4i", 0.1411, 0, 0.4567], ["Nb", "4i", 0.2173, 0, 0.8816], ["Co", "4i", 0.3037, 0, 0.654], ["Co", "4i", 0.3984, 0, 0.0545]], "relaxed_in": "r²SCAN", "starting_structure": "a calculated one from the Alexandria database"}, "ground_state": {"method": "r²SCAN", "program": "our DFT code", "energy_above_hull_meV_per_atom": 110, "magnetic_order": "none"}, "run_times": {"this_property": ["Our DFT code, r²SCAN single point with Bader charges (12 atoms, 480 k-points): 40 s on 16 vCPUs (Intel Xeon)."]}}